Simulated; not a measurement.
{"formula": "KCoAu3(CN)6", "space_group": "P312", "property": "Mössbauer parameters", "of": {"nucleus": "197Au"}, "method": {"name": "r²SCAN", "program": "dft", "known_error": "Those of linear gold(I) were 11 to 38% too small, and those of square-planar gold(III) up to 1.9 mm/s off, most of all where the measured one is near zero. These runs use the DFT code's usual PAW data, as the ground state did."}, "notes": ["The hyperfine field rests on the calculated magnetic order, leaves out its orbital and dipolar parts, which can be as large, and isn't given as a value. It has hardly been tested at this nucleus, and may be several times off.", "Spin–orbit coupling is left out, which can move the gradients at and beside Au. In our tests it moved some heavy elements' by next to nothing, and Bi's in Bi₂Se₃ by over half.", "The gradients are those of the magnetic state, whose order, uneven filling of the orbitals or slight distortion can give a site a gradient or an asymmetry that the structure's symmetry forbids.", "The line was fitted to shifts from −1.47 to +2.45 mm/s, so one outside that range may be further off.", "The remaining notes are on the crystal's structure and ground state.", "r²SCAN can choose the wrong magnetic order, or give one to a crystal that really has none.", "r²SCAN puts the magnetic metals Cr, Fe and Co too low in energy beside many of their compounds, so this crystal's energy above the hull may be too high."], "caution": "The crystal's structure or ground state is in some doubt; see the notes after the results.", "values": {"sites": {"Au": {"isomer_shift_mm_per_s": null, "quadrupole_splitting_mm_per_s": -9.09, "Vzz_1e21_V_per_m2": -85.6, "asymmetry": 0.07, "Vzz_axis": "towards a neighbouring C", "contact_hyperfine_field_T": null}}}, "structure": {"cell": {"a": 6.822, "c": 7.734}, "sites": [["K", "1a", 0, 0, 0], ["Co", "1c", "1/3", "2/3", 0], ["Au", "3k", 0.8288, 0.1712, 0.5], ["C", "6l", 0.3401, 0.0128, 0.7147], ["N", "6l", 0.0855, 0.4203, 0.8388]], "relaxed_in": "r²SCAN", "starting_structure": "a measured one from the Crystallography Open Database"}, "ground_state": {"method": "r²SCAN", "program": "dft", "energy_above_hull_meV_per_atom": 235, "magnetic_order": "ferromagnetic", "kind_of_order_is_decided_in_this_method": false}, "notes_on_the_results": {"notes": ["The parameters are for atoms at rest. Velocities are for the γ ray of 77.3 keV. The splitting has the sign of eQVzz, for the ground level's tabulated quadrupole moment Q of +547 mb (Stone, IAEA, INDC(NDS)-0833, 2021).", "At Au the isomer shift comes out as +3.93 mm/s.", "At Au the calculation gives a contact hyperfine field of +8.0 T, counted as positive along the crystal's net spin moment.", "By Löwdin's projections in the DFT code, Au's d orbitals hold 9.49 electrons, and dxy + dx²−y² − (dxz + dyz)/2 − dz² is +0.38, with z along the axis of Vzz. These counts move charge from anions to cations, so they compare only between sites with like neighbours, and to about 0.03 electron. A positive imbalance makes Vzz more positive, but uneven p orbitals, which aren't counted, often outweigh it.", "The isomer shift is against a source in Pt, from the density at the nucleus by a straight line that is fitted to the measured shifts of 12 sites. It misses those by nearly a fifth of their range, so the shift isn't given as a value.", "The remaining notes are on the crystal's structure and ground state.", "The magnetic order is undecided, since the lowest states are too close to rank with confidence.", "Without a U, the gap in r²SCAN of a compound with moments on an open d shell can be several times too narrow."]}, "run_times": {"this_property": ["r²SCAN single point with electric field gradients (17 atoms, 150 k-points, spin-polarised): 2.2 min on 4 vCPUs (Intel Xeon).", "r²SCAN single point (17 atoms, 150 k-points, spin-polarised): 32 s on 16 vCPUs (AMD EPYC).", "Together these used 17 vCPU-minutes."]}}